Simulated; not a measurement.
{"formula": "KAu(IO3)4", "space_group": "P1", "property": "Mössbauer parameters", "of": {"nucleus": "197Au"}, "method": {"name": "r²SCAN", "program": "dft", "known_error": "Those of linear gold(I) were 11 to 38% too small, and those of square-planar gold(III) up to 1.9 mm/s off, most of all where the measured one is near zero."}, "notes": ["Spin–orbit coupling is left out, which can move the gradients at and beside Au and I. In our tests it moved some heavy elements' by next to nothing, and Bi's in Bi₂Se₃ by over half.", "The remaining notes are on the crystal's structure and ground state.", "In our tests on compounds of Rh, Ir, Pd, Pt or Au with oxygen or a halogen, the gap in r²SCAN was typically 30 to 50% narrower than HSE06's, which may itself be too wide."], "values": {"sites": {"Au": {"isomer_shift_mm_per_s": null, "quadrupole_splitting_mm_per_s": 1.45, "Vzz_1e21_V_per_m2": 13.6, "asymmetry": 0.18, "Vzz_axis": "at 87° to its shortest bond (to O)"}}}, "structure": {"cell": {"a": 5.745, "b": 7.258, "c": 8.151, "alpha": 105.17, "beta": 93.59, "gamma": 112.18}, "sites": [["K", "1a", 0.0011, 0.0013, 0.0015], ["Au", "1a", 0.223, 0.9982, 0.4874], ["I", "1a", 0.3102, 0.6874, 0.699], ["I", "1a", 0.3171, 0.6434, 0.1785], ["I", "1a", 0.6206, 0.3458, 0.8588], ["I", "1a", 0.6921, 0.3085, 0.3505], ["O", "1a", 0.0327, 0.4028, 0.1152], ["O", "1a", 0.075, 0.7651, 0.5874], ["O", "1a", 0.1213, 0.8012, 0.2496], ["O", "1a", 0.1604, 0.6825, 0.8866], ["O", "1a", 0.2918, 0.2016, 0.7205], ["O", "1a", 0.3491, 0.231, 0.3839], ["O", "1a", 0.4494, 0.6528, 0.388], ["O", "1a", 0.4902, 0.3293, 0.0536], ["O", "1a", 0.5697, 0.9425, 0.7758], ["O", "1a", 0.6293, 0.5988, 0.8675], ["O", "1a", 0.6758, 0.0567, 0.2336], ["O", "1a", 0.8312, 0.3303, 0.564]], "relaxed_in": "r²SCAN", "starting_structure": "a calculated one from the Materials Project"}, "ground_state": {"method": "r²SCAN", "program": "dft", "energy_above_hull_meV_per_atom": 0, "magnetic_order": "none"}, "notes_on_the_results": {"notes": ["The parameters are for atoms at rest. Velocities are for the γ ray of 77.3 keV. The splitting has the sign of eQVzz, for the ground level's tabulated quadrupole moment Q of +547 mb (Stone, IAEA, INDC(NDS)-0833, 2021).", "At Au the isomer shift comes out as +0.62 mm/s.", "By Löwdin's projections in the DFT code, Au's d orbitals hold 8.97 electrons, and dxy + dx²−y² − (dxz + dyz)/2 − dz² is −0.73, with z along the axis of Vzz. These counts move charge from anions to cations, so they compare only between sites with like neighbours, and to about 0.03 electron. A positive imbalance makes Vzz more positive, but uneven p orbitals, which aren't counted, often outweigh it.", "The isomer shift is against a source in Pt, from the density at the nucleus by a straight line that is fitted to the measured shifts of 12 sites. It misses those by nearly a fifth of their range, so the shift isn't given as a value."]}, "run_times": {"this_property": ["r²SCAN single point with electric field gradients (18 atoms, 140 k-points): 88 s on 4 vCPUs (Intel Xeon).", "r²SCAN single point (18 atoms, 140 k-points): 29 s on 16 vCPUs (AMD EPYC).", "Together these used 14 vCPU-minutes."]}}